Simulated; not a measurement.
{"formula": "C14H12O8S4", "space_group": "P-1", "property": "orbital make-up of the electronic states", "method": {"name": "r²SCAN+rVV10, with Löwdin's projections of the states", "program": "our DFT code", "known_error": "In our tests on 61 crystals, our DFT code and VASP agreed within 0.05 eV on a centre and 1 point on a share nine times in ten, but another choice of orbitals often changes a share by 10 to 60% of itself, and typically moves a centre by 0.1 eV, or by 0.3 for an early metal's d and 0.7 for a metal's p."}, "notes": ["Our DFT code projects the states on free atoms' orbitals, made orthogonal by Löwdin's method, and our own script averages over energy, so counts and shares are approximate.", "A shell's centre is the mean energy of the middle 80% of its filled states, over all its element's atoms, and its marks are the means around their 10% and 90% points. Its count includes its share of the bonds, so a formally empty shell has one too.", "Energies are from the valence-band top, and states are counted down to −12 eV. A shell may have gaps between its marks, so its centre is a mean and needn't be a level. Weight in a distant band can pull a mark far out, and the centre too.", "The shares of the highest filled and the lowest empty state are means over any states that are degenerate with them. Those within 0.3 eV can differ, since a flatter band nearby can outweigh that state.", "The rest of the states lies in shells that aren't named, such as most elements' outer s, or in no orbital, as between the atoms."], "caution": "Some of these results are doubtful; see the notes after them.", "values": {"filled_shells": {"C 2p": {"electrons_per_atom": 2.3, "centre_eV": -6.79, "lower_mark_eV": -10.1, "upper_mark_eV": -3.4}, "H 1s": {"electrons_per_atom": 0.6, "centre_eV": -6.5, "lower_mark_eV": -10.0, "upper_mark_eV": -4.0}, "O 2p": {"electrons_per_atom": 4.3, "centre_eV": -5.62, "lower_mark_eV": -9.2, "upper_mark_eV": -2.9}, "S 3p": {"electrons_per_atom": 3.7, "centre_eV": -4.94, "lower_mark_eV": -8.5, "upper_mark_eV": -1.7}}, "shares_within_0.3_eV_of_the_valence_band_top_percent": {"S 3p": 60, "C 2p": 35, "O 2p": 3, "the rest": 2}, "shares_within_0.3_eV_of_the_conduction_band_bottom_percent": {"C 2p": 55, "O 2p": 23, "S 3p": 14, "H 1s": 1, "the rest": 7}, "shares_of_the_highest_filled_state_percent": {"S 3p": 60, "C 2p": 34, "O 2p": 3, "the rest": 2}, "shares_of_the_lowest_empty_state_percent": {"C 2p": 53, "O 2p": 23, "S 3p": 15, "H 1s": 1, "the rest": 7}}, "structure": {"cell": {"a": 6.841, "b": 7.686, "c": 8.342, "alpha": 103.81, "beta": 98.08, "gamma": 99.48}, "sites": [["C", "2i", 0.0677, 0.2902, 0.0415], ["C", "2i", 0.11, 0.2824, 0.3464], ["C", "2i", 0.138, 0.8253, 0.0186], ["C", "2i", 0.1634, 0.7526, 0.5157], ["C", "2i", 0.1789, 0.3253, 0.1975], ["C", "2i", 0.4238, 0.905, 0.2358], ["C", "2i", 0.4215, 0.4543, 0.0245], ["H", "2i", 0.0784, 0.672, 0.3929], ["H", "2i", 0.1629, 0.8974, 0.5295], ["H", "2i", 0.3166, 0.7295, 0.5332], ["H", "2i", 0.4028, 0.0372, 0.3065], ["H", "2i", 0.4924, 0.8336, 0.3194], ["H", "2i", 0.4859, 0.0773, 0.8588], ["O", "2i", 0.0763, 0.693, 0.6459], ["O", "2i", 0.2106, 0.941, 0.956], ["O", "2i", 0.2172, 0.2364, 0.4513], ["O", "2i", 0.2274, 0.7905, 0.1575], ["S", "2i", 0.1885, 0.3562, 0.8894], ["S", "2i", 0.4331, 0.4258, 0.2284]], "relaxed_in": "r²SCAN+rVV10", "starting_structure": "a measured one from the Crystallography Open Database"}, "ground_state": {"method": "r²SCAN+rVV10", "program": "our DFT code", "energy_above_hull_meV_per_atom": 278, "magnetic_order": "none"}, "notes_on_the_results": {"notes": ["What a shell has below the lowest energy that is counted, as in the 2s bands of N, O and F, is left out, so its count can be short. That limit may run through a band here, so the marks and centres of C 2p may depend on it.", "The remaining notes are on the crystal's structure and ground state.", "Its volume ends 5% smaller than in the measured structure from which it began. The calculation leaves out thermal and zero-point expansion.", "In our tests on crystals of molecules, so narrow a gap in r²SCAN+rVV10 was typically 25 to 40% narrower than HSE06's, which may itself be too narrow."]}, "run_times": {"this_property": ["Our DFT code, r²SCAN+rVV10 single point with density of states (38 atoms, 80 k-points, 504-point k-mesh for the density of states): 73 s on 16 vCPUs (AMD EPYC)."]}}